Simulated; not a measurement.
{"step": "Si(CH3)(OC(CH3)(CHC(CH3)(O)))* → acac* + SiCH3*", "abbreviations": {"acac": "acetylacetonate, C5H7O2"}, "face": "Cu(111)", "about": "Part of a network of reactions for the thermal atomic layer deposition of Cu on itself. The slab was cut from the crystal at rev-vdW-DF2's lattice (a = 3.608 Å), and is 6.2 Å thick, with its lowest 50% of atoms held. In rev-vdW-DF2's tests of this slab with Cl, CO and an adatom, a finer k-mesh than the energies' moved an energy of adsorption by up to 0.02 eV (1.4%), a wider cell (where the site was the same) by 0.03 eV (2.2%), and more held layers by 0.04 eV (3.0%), where the percentages are of those energies' mean size.", "method": "Plane-wave PAW DFT in our DFT code. rev-vdW-DF2 made the structures and vibrations, from starts that learned potentials proposed, and r²SCAN+rVV10, optB88-vdW and RPBE are single points on those structures. optB88-vdW is close kin to rev-vdW-DF2, so their agreement shows little, and RPBE has no dispersion, so it binds large fragments too weakly. A star marks what is adsorbed. Each fragment is alone in its cell on a clean face, where a film that grows is crowded and rough. Energies are electronic, with no zero-point energy unless they say so. The slab is Cu64, with its lowest 32 atoms held, in a cell of 0.90 nm² by 25 Å, with a dipole correction. Its k-mesh is 2×2 shifted for structures and 4×4 shifted for energies, which are extrapolated from a Gaussian smearing of 0.2 eV. Each energy had a search for lower electronic states. rev-vdW-DF2's also tested for a magnet, and the other methods have spin only where it found one. Wavenumbers are with the slab held still, so by the reduced mass the stretch of a bond to one of its atoms is too low, by up to about half where that atom is much the lighter. Reactants and products are each at their lowest found, and apart, from runs that aren't among those timed here. Atoms count as bonded within 1.22 times the sum of their covalent radii plus 0.1 Å, and hollows of different stacking aren't told apart.", "search": "The learned potential PET-MAD began 18 scans and 40 guesses with the bonds half made, and refined the lowest, which it also tried at 24 other places. Another learned potential climbed from 32 copies of the lowest tops. DFT tried 3 of the lowest paths, and a lower one may exist. Moves between sites and conformers are taken to be faster than the step. One calculator jumped between all these structures, which is the likely cause of any warning on its trajectory's energy.", "known_errors": ["Against 15 barriers of small molecules on Ru, Rh, Ir and NiAl, derived from measurements (three are those of functionals that match molecular beams, one of them RPBE), the mean absolute error was 0.41 eV (46% of the mean size) in rev-vdW-DF2, 0.50 (55%) in r²SCAN+rVV10, 0.35 (39%) in optB88-vdW and 0.16 (18%) in RPBE. On average rev-vdW-DF2 put the 7 from the gas 0.56 eV (77%) too low, the 5 splittings on the surface 0.29 eV (31%) too low and the 3 recombinations 0.28 eV (22%) too high. In rev-vdW-DF2, 29 differences between them of over 0.2 eV (0.87 on average) were 58% off, and 86% had the right sign. So rev-vdW-DF2 missed our pass mark (0.2 eV and 25%, with differences under 50% off and 85% right in sign). RPBE met it. Trends between faces are barely tested. No measured case had a halogen, a precursor or a large ligand, or was on Mo or a silicide.", "A random 162 steps were searched again on PET-MAD alone, about three times as hard and from another seed. In rev-vdW-DF2 its top was over 0.1 eV lower (about 14% of a typical barrier) in 24, and that much higher in 11. Only 10 of the lower ones were converged saddles that lead to the products, and those were at most 0.5 eV lower.", "As a test of the program alone, VASP made r²SCAN+rVV10 single points on the same structures for 1099 steps of smaller fragments without spin. Its barriers differed from our DFT code's by a mean 0.004 eV (0.6% of their mean size), and by at most 0.03."], "outcome": "The top is a saddle that was converged on DFT's forces, with a negative curvature along its mode. DFT relaxations from its two sides gave the structures before and after it. Those could stop at 0.05 eV/Å, so either may be a shelf and no true minimum.", "top_above_the_reactants_eV": {"rev-vdW-DF2": 0.72, "r²SCAN+rVV10": 0.61, "optB88-vdW": 0.76, "RPBE": 0.81, "range": "0.20 eV, 28% of their mean size (0.15 eV without RPBE)"}, "reaction_energy_eV": {"rev-vdW-DF2": 0.57, "r²SCAN+rVV10": 0.39, "optB88-vdW": 0.61, "RPBE": 0.4, "range": "0.22 eV, 45% of their mean size (0.22 eV without RPBE)", "signs": "agree"}, "rates": {"about": "By transition-state theory, at kT/h over the highest in free energy of the top and the two sides, with no tunnelling, diffusion or count of equivalent paths. Where two fragments meet, a constant is per site, and is to be multiplied by both coverages. The adsorbate's atoms vibrate harmonically on a rigid slab, with imaginary modes and those under 50 cm⁻¹ raised to that, which understates the entropy of what is loosely bound.", "°C": [200, 300, 400], "forward": {"rev-vdW-DF2_zero_point_change_to_the_top_eV": -0.03, "rev-vdW-DF2_prefactor_over_the_top_at_300_°C_per_s": "2.4e+12", "log10_rate_constant_per_s": {"rev-vdW-DF2": [4.9, 6.3, 7.2], "r²SCAN+rVV10": [6.1, 7.2, 8.0], "optB88-vdW": [4.6, 6.0, 6.9], "RPBE": [4.0, 5.5, 6.5], "range": [2.1, 1.7, 1.5], "range_without_RPBE": [1.5, 1.2, 1.1]}}, "backward": {"rev-vdW-DF2_zero_point_change_to_the_top_eV": -0.02, "rev-vdW-DF2_prefactor_over_the_top_at_300_°C_per_s": "5.7e+11", "log10_rate_constant_per_s": {"rev-vdW-DF2": [10.3, 10.6, 10.8], "r²SCAN+rVV10": [9.6, 10.0, 10.2], "optB88-vdW": [10.4, 10.7, 10.8], "RPBE": [7.6, 8.4, 8.9], "range": [2.8, 2.3, 1.9], "range_without_RPBE": [0.8, 0.7, 0.6]}}}, "in_rev-vdW-DF2": {"apart": {"Si(CH3)(OC(CH3)(CHC(CH3)(O)))*": "Si to 3 Cu; O to 1 Cu", "acac*": "O to 2 Cu (×2)", "SiCH3*": "Si to 3 Cu"}, "along_the_path": {"before": {"eV_against_the_top_on_the_structures_mesh": -0.68, "parting_Si5–O6_Å": 1.73, "bonded": "Si to 3 Cu; O to 1 Cu"}, "top": {"eV_against_the_top_on_the_structures_mesh": 0.0, "parting_Si5–O6_Å": 2.7, "bonded": "Si to 3 Cu; O to 1 Cu (×2); C to 1 Cu"}, "after": {"eV_against_the_top_on_the_structures_mesh": -0.01, "parting_Si5–O6_Å": 3.08, "bonded": "Si to 3 Cu; O to 1 Cu (×2); C to 1 Cu"}}, "at_the_top": {"bonds_to_the_slab_Å": {"Si5–Cu(s)": [2.24, 2.24, 2.37], "O6–Cu(s)": [2.15], "C12–Cu(s)": [2.28], "O19–Cu(s)": [2.04]}, "own_bonds_Å": {"C1–Si5": 1.88, "O6–C7": 1.27, "C7–C8": 1.51, "C7–C12": 1.44, "C12–C14": 1.44, "C14–C15": 1.51, "C14–O19": 1.27}, "bader_charge_e": -0.23, "bader_charges_e": {"C1": -0.72, "Si5": 1.07, "O6": -1.15, "C7": 0.8, "C8": -0.01, "C12": -0.16, "C14": 0.82, "C15": -0.01, "O19": -1.13}, "work_function_eV": {"clean": 5.02, "with_it": 3.88}, "d_band_centre_of_the_bonded_atoms_when_clean_eV": -2.44, "largest_move_of_a_slab_atom_Å": 0.17, "wavenumbers_cm-1": "31i 52 68 77 81 91 108 111 117 123 141 174 194 200 209 228 256 366 385 495 514 576 624 690 711 720 840 889 895 967 986 993 993 1168 1196 1202 1327 1332 1353 1384 1390 1399 1408 1418 1425 1451 1499 2928 2929 2939 2989 2991 3022 3025 3028 3031 3058", "structure_Å": "C1 0.00 0.00 3.52; H2 -1.06 0.18 3.75; H3 0.60 0.82 3.95; H4 0.32 -0.95 3.96; Si5 0.23 -0.07 1.65; O6 2.59 -1.24 2.25; C7 3.72 -0.77 2.58; C8 3.77 0.58 3.25; H9 3.51 0.44 4.31; H10 3.03 1.26 2.80; H11 4.77 1.04 3.20; C12 4.97 -1.49 2.42; H13 5.84 -0.96 2.83; C14 5.03 -2.92 2.51; C15 6.22 -3.53 3.23; H16 7.11 -2.89 3.18; H17 6.45 -4.52 2.81; H18 5.95 -3.66 4.29; O19 4.13 -3.71 2.10; Cu(s) -0.07 -1.53 -0.02; Cu(s) -1.28 0.79 0.04; Cu(s) 1.33 0.90 -0.04; Cu(s) 2.47 -1.41 0.11; Cu(s) 5.15 -1.37 0.15; Cu(s) 3.79 -3.66 0.09"}}, "run_times": ["a search for a fragment's poses with the learned potential PET-MAD (83 atoms): 694 s on 16 vCPUs (AMD EPYC).", "a search for a step's saddles with the learned potential PET-MAD (83 atoms): 1,113 s on 16 vCPUs (Intel Xeon).", "rev-vdW-DF2 search for a saddle and its ends in our DFT code, with the learned potential PET-MAD choosing the steps (83 atoms): 1,122 s on 16 vCPUs (AMD EPYC).", "rev-vdW-DF2 relaxation of a slab in our DFT code (64 atoms): 33 s on 16 vCPUs (AMD EPYC).", "rev-vdW-DF2 single point on a slab in our DFT code, with a search for lower electronic states, 3 runs (64 to 83 atoms): 22 to 707 s each on 16 vCPUs (AMD EPYC).", "r²SCAN+rVV10 single point on a slab in our DFT code, with a search for lower electronic states, 2 runs (64 to 83 atoms): 210 to 402 s each on 16 vCPUs (AMD EPYC, Intel Xeon).", "optB88-vdW single point on a slab in our DFT code, with a search for lower electronic states, 2 runs (64 to 83 atoms): 73 to 81 s each on 16 vCPUs (AMD EPYC, Intel Xeon).", "RPBE single point on a slab in our DFT code, with a search for lower electronic states, 2 runs (64 to 83 atoms): 50 to 81 s each on 16 vCPUs (AMD EPYC, Intel Xeon).", "searches for saddles and their ends with a learned potential, and not DFT (83 atoms): 24 s on one shared H100.", "rev-vdW-DF2 force constants of an adsorbate by finite differences in our DFT code, 4 runs (83 atoms): 671 to 984 s each on 16 vCPUs (Intel Xeon)."]}